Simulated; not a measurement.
{"formula": "TlSeO2F", "space_group": "P2_1/m", "property": "electric field gradients and quadrupole couplings", "method": {"name": "r²SCAN+rVV10", "program": "dft", "known_error": "In our tests on 74 crystals, 83 quadrupole couplings of various elements lay typically 10% from the measured ones, and within 25% four times in five, though small ones can be far off."}, "notes": ["The gradients are for atoms at rest. Vzz is the tensor's principal value of largest size. A coupling is the size of eQVzz/h, for the isotope's tabulated quadrupole moment Q (Stone, IAEA, INDC(NDS)-0833, 2021).", "Spin–orbit coupling is left out, which can move the gradients at and beside Tl. In our tests it moved some heavy elements' by next to nothing, and Bi's in Bi₂Se₃ by over half.", "We haven't compared a gradient at Tl with measurement, so the known error doesn't cover it.", "The remaining notes are on the crystal's structure and ground state.", "The gap in r²SCAN+rVV10 is typically 20 to 30% too narrow, by our tests."], "caution": "Some of these results are doubtful; see the notes after them.", "values": {"sites": {"Tl": {"Vzz_1e21_V_per_m2": -2.71, "asymmetry": 0.36}, "Se": {"Vzz_1e21_V_per_m2": -39.5, "asymmetry": 0.82}, "O": {"Vzz_1e21_V_per_m2": 12.3, "asymmetry": 0.44, "Vzz_axis": "towards a neighbouring Se", "isotope": "17O", "quadrupole_coupling_size_MHz": 7.58, "highest_NQR_line_MHz": 2.2}, "F": {"Vzz_1e21_V_per_m2": 16.7, "asymmetry": 0.02}}}, "structure": {"cell": {"a": 4.549, "b": 6.083, "c": 7.159, "beta": 108.07}, "sites": [["Tl", "2e", 0.1952, 0.25, 0.334], ["Se", "2e", 0.3826, 0.25, 0.8589], ["O", "4f", 0.302, 0.0331, 0.7141], ["F", "2e", 0.8127, 0.25, 0.9035]], "relaxed_in": "r²SCAN+rVV10", "starting_structure": "a calculated one, made by putting other elements into a structure from the Materials Project or the Crystallography Open Database and relaxing it with the learned potential PET-OMat"}, "ground_state": {"method": "r²SCAN+rVV10", "program": "dft", "energy_above_hull_meV_per_atom": 2, "magnetic_order": "none"}, "notes_on_the_results": {"notes": ["By Löwdin's projections, O's p orbital along the axis of Vzz holds 1.40 electrons, and the two across it 1.74 each on average. These counts move charge from anions to cations, so they compare only between sites with like neighbours, and to about 0.03 electron. In our tests such counts followed large changes of a gradient, but not always those of about 10%.", "Where the asymmetry is near 1, Vzz's sign and axis say little."]}, "run_times": {"this_property": ["r²SCAN+rVV10 single point with electric field gradients (10 atoms, 192 k-points): 24 s on 4 vCPUs (Intel Xeon).", "r²SCAN+rVV10 single point (10 atoms, 192 k-points): 30 s on 4 vCPUs (Intel Xeon).", "Together these used 3.6 vCPU-minutes."]}}